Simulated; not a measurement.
{"formula": "Ba3YPd2O9", "space_group": "P-3m1", "property": "relaxed structure and formation energy", "method": {"name": "r²SCAN", "program": "dft", "known_error": "On oxides and halides in our tests, it missed measured formation enthalpies by 0.07 eV per atom and volumes by 1% on average. Its competing phases and elements may have used any of our builds. Put on one zero, their energies agreed within 0.13 meV per atom in nine of ten, but about one magnetic run in fifty ended in another state."}, "notes": ["A learned potential took the relaxation's first steps, and DFT finished it. No distortion of lower symmetry was looked for, except any that an order of spins or orbitals brings, so the crystal may be unstable against one.", "The hull is built from a list of measured and predicted phases of these elements, in the same method. Most of those were relaxed by a learned potential and then loosely by DFT, which in a few left the potential's cell as it was.", "In our tests the cohesive energies of 22 transition metals missed by 0.4 eV per atom on average, and a compound carries its elements' errors in proportion.", "The states at the Fermi level are averaged over about 0.1 eV.", "A label such as Ba1 counts that element's sites, in the structure's order.", "Without a U, r²SCAN can turn an insulating oxide or halide with moments into a metal.", "r²SCAN can give a metal moments that are too large, or that the real one lacks, and can choose the wrong order."], "caution": "Some of these results are doubtful; see the notes after them.", "values": {"formation_energy_eV_per_atom": -2.099, "energy_above_hull_meV_per_atom": 58, "cohesive_energy_eV_per_atom": 5.03, "band_gap_eV": 0.0, "states_at_fermi_level_per_eV_per_atom": 0.55, "unenhanced_sommerfeld_coefficient_mJ_per_K2_per_mol_of_atoms": 1.3, "density_g_per_cm3": 6.76, "volume_Å3_per_atom": 14.05, "magnetic_order": "ferromagnetic", "kind_of_order_is_decided_in_this_method": false, "net_moment_μB_per_formula_unit": 1.0, "dimensions_of_bonding": 3, "is_polar": false, "nearest_neighbours_Å": {"Pd–O": 1.95, "Y–O": 2.19, "Ba–O": 2.84}, "neighbours": {"Ba1": "12 O at 2.91 Å [BaO₁₂ cuboctahedron]", "Ba2": "12 O (3 at 2.84, 6 at 2.91 and 3 at 3.05 Å) [BaO₁₂ cuboctahedron]", "Y": "6 O at 2.19 Å [YO₆ octahedron]", "Pd": "6 O (3 at 1.95 and 3 at 2.05 Å) [PdO₆ octahedron]", "O1": "2 Pd at 2.05 Å (180° apart) and 4 Ba (2 at 2.84 and 2 at 2.91 Å)", "O2": "1 Pd at 1.95 Å, 1 Y at 2.19 Å and 4 Ba (3 at 2.91 and 1 at 3.05 Å)"}, "shortest_distances_of_other_pairs_Å": {"Ba–Pd": 3.46, "Ba–Y": 3.59}, "lowest_mixture_of_other_formulas": [{"formula": "BaPdO3", "space_group": "P6_3cm", "share_of_atoms": 0.556, "formation_energy_eV_per_atom": -1.664, "structure_is_by_analogy": true}, {"formula": "Ba5Pd2O9", "space_group": "P321", "share_of_atoms": 0.178, "formation_energy_eV_per_atom": -2.133, "structure_is_by_analogy": true}, {"formula": "Y2O3", "space_group": "Ia-3", "share_of_atoms": 0.167, "formation_energy_eV_per_atom": -3.871, "structure_is_from": "the Materials Project"}, {"formula": "BaO2", "space_group": "I4/mmm", "share_of_atoms": 0.1, "formation_energy_eV_per_atom": -2.087, "structure_is_from": "the Materials Project"}], "energy_above_that_mixture_meV_per_atom": 58}, "structure": {"cell": {"a": 5.819, "c": 7.188}, "sites": [["Ba", "1a", 0, 0, 0], ["Ba", "2d", "1/3", "2/3", 0.3178], ["Y", "1b", 0, 0, 0.5], ["Pd", "2d", "1/3", "2/3", 0.8367], ["O", "3e", 0.5, 0, 0], ["O", "6i", 0.1758, 0.8242, 0.6797]], "relaxed_in": "r²SCAN", "before_relaxation": {"source": "a calculated one from the Alexandria database", "space_group": "P-3m1", "cell": {"a": 5.9, "c": 7.299}, "sites": [["Ba", "1a", 0, 0, 0], ["Ba", "2d", "1/3", "2/3", 0.3151], ["Y", "1b", 0, 0, 0.5], ["Pd", "2d", "1/3", "2/3", 0.8355], ["O", "3e", 0.5, 0, 0], ["O", "6i", 0.1748, 0.8252, 0.6791]]}}, "notes_on_the_results": {"notes": ["A rougher run with slight opposed spins ended close enough in energy to parallel spins that those may not be the lowest, so the kind of order isn't decided.", "Through its 12 O, Ba1 shares faces with 6 Ba, 2 Y and 6 Pd, and corners with 12 Ba. Through its 12 O, Ba2 shares faces with 6 Ba, 3 Y and 5 Pd, and corners with 12 Ba. Through its 6 O, Y shares faces with 8 Ba, and corners with 6 Pd. Through its 6 O, Pd shares faces with 8 Ba, and corners with 3 Y and 3 Pd (Pd–O–Pd 180°).", "The formation energy is relative to bcc Ba, hcp Y (ferromagnetic in r²SCAN, unlike the real metal; the moments lower that metal by about 40 meV per Y atom), fcc Pd (ferromagnetic in r²SCAN, unlike the real metal; the moments lower that metal by about 10 meV per Pd atom) and O₂ molecules.", "Another structure of this formula, one built by analogy with a form of Ba₃YIr₂O₉, in space group P6_3/mmc, lies 57 meV per atom below the crystal. That structure has a formation energy of −2.156 eV per atom and 14.7 Å³ per atom, and is listed with 30 atoms in its primitive cell. On its own mesh of k-points, that structure's gap is zero in r²SCAN (a full calculation may find another magnetic order, and a gap that differs by about 1 eV).", "The Pd ions lie on a symmetry axis and, by a rough count from the net moment, may have their d level partly filled. Uniform strains that split it led to no clearly lower state, but no run started from a Jahn–Teller distortion that alternates from ion to ion. So r²SCAN could have missed a gap that needs such a distortion, or an order of the orbitals or charges.", "Its Fermi level lies about 0.2 eV below a gap of about 0.6 eV, with 1 hole between them for every 15 atoms."]}, "run_times": {"relaxation_and_ground_state": ["The learned potential PET-MAD, first guess at the structure, which DFT may not use (15 atoms): 14 s on 4 vCPUs (Intel Xeon).", "r²SCAN single point, 5 runs (15 atoms): from 20 s (144 k-points, light settings) to 50 s (144 k-points, spin-polarised, light settings) on 4 vCPUs (Intel Xeon), summing to 2.8 min.", "r²SCAN single point, 12 runs: from 10 s (15 atoms, 100 k-points, spin-polarised, light settings) to 54 s (30 atoms, 72 k-points, spin-polarised, light settings) on 16 vCPUs (Intel Xeon), summing to 4.7 min.", "r²SCAN relaxation (15 atoms, 243 k-points, spin-polarised, 5 steps): 22 s on 16 vCPUs (Intel Xeon).", "r²SCAN single point with band energies, 2 runs (15 atoms, 525 k-points, spin-polarised): 20 s (bands at 117 k-points) and 32 s (bands at 38 k-points) on 16 vCPUs.", "Together these used 1.8 vCPU-hours."]}}